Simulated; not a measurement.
{"formula": "BaPd(PO4)2", "space_group": "C2/m", "property": "Seebeck coefficient against doping and temperature", "of": {"carriers": "holes"}, "method": {"name": "Boltzmann equation at a constant relaxation time, on HSE06's bands with spin–orbit coupling, as our own script fitted them to its levels and r²SCAN's", "program": "The DFT code and BoltzTraP2 26.3.1", "known_error": "In our only tests with gaps over 1 eV in r²SCAN, on three oxides and TiCoSb, whose gaps reach 2.2 eV, it fell short of all 14 measured coefficients, typically by a third."}, "notes": ["BoltzTraP2 interpolated the bands from 247 k-points that symmetry leaves distinct, and misses further points near the edges by about 1 meV.", "Each mass is that of one parabolic band with as many holes and the same conductivity or Seebeck coefficient.", "While one sign of carrier conducts, the coefficient depends on how the relaxation time changes with energy, and not on its length. The second set of values has scattering in proportion to the density of states, which in doped crystals missed measurements by more, nearly always falling short, and sometimes had the wrong sign.", "The highest power factor is sought among the dopings of 10¹⁷ to 10²¹ per cm³ that give the coefficient the carriers' own sign, and leave the Fermi level within 0.5 eV of the gap.", "Doping only moves the Fermi level in the static crystal's bands, which is crude at 10²¹ per cm³. Phonon drag and polarons are left out, and whether the crystal can be so doped or so heated isn't calculated.", "The remaining notes are on the crystal's structure and ground state.", "In our tests on compounds of Rh, Ir, Pd, Pt or Au with oxygen or a halogen, the gap in r²SCAN was typically 30 to 50% narrower than HSE06's, which may itself be too wide."], "caution": "Some of these results are doubtful; see the notes after them.", "structure": {"cell": {"a": 7.972, "b": 5.216, "c": 7.779, "beta": 95.59}, "sites": [["Ba", "2a", 0, 0, 0], ["Pd", "2c", 0, 0, 0.5], ["P", "4i", 0.3747, 0, 0.6963], ["O", "4i", 0.2471, 0, 0.5371], ["O", "4i", 0.3152, 0, 0.8753], ["O", "8j", 0.0098, 0.2577, 0.3118]], "relaxed_in": "r²SCAN", "starting_structure": "a calculated one from the Open Quantum Materials Database"}, "values": {"net_doping_per_cm3": [1e+18, 1e+19, 1e+20, 1e+21], "seebeck_coefficient_microvolt_per_K": {"300 K": [703, 504, 306, 108], "600 K": [754, 555, 356, 155], "900 K": [780, 581, 382, 181]}, "seebeck_coefficient_with_scattering_by_density_of_states_microvolt_per_K": {"300 K": [710, 512, 314, 116], "600 K": [757, 558, 359, 154], "900 K": [772, 573, 374, 167]}, "seebeck_coefficient_by_axis_microvolt_per_K": {"best conducting": {"300 K": [698, 500, 301, 105], "600 K": [749, 551, 352, 151], "900 K": [775, 576, 378, 176]}, "second": {"300 K": [714, 516, 317, 114], "600 K": [760, 562, 363, 159], "900 K": [782, 583, 384, 181]}, "third": {"300 K": [650, 453, 255, 77], "600 K": [890, 694, 503, 376], "900 K": [1009, 812, 614, 410]}}, "conductivity_over_relaxation_time_1e18_per_ohm_m_s": {"300 K": [0.0067, 0.067, 0.67, 7.1], "600 K": [0.007, 0.07, 0.7, 7.1], "900 K": [0.0068, 0.068, 0.68, 6.7]}, "conductivity_over_relaxation_time_by_axis_1e18_per_ohm_m_s": {"best conducting": {"300 K": [0.014, 0.14, 1.4, 14], "600 K": [0.014, 0.14, 1.4, 14], "900 K": [0.013, 0.13, 1.3, 13]}, "second": {"300 K": [0.006, 0.06, 0.61, 6.9], "600 K": [0.0068, 0.068, 0.68, 7.2], "900 K": [0.0067, 0.067, 0.67, 6.7]}, "third": {"300 K": [7.6e-05, 0.00076, 0.0072, 0.048], "600 K": [8.3e-05, 0.00083, 0.0084, 0.1], "900 K": [0.00021, 0.0021, 0.022, 0.29]}}, "fermi_level_below_the_valence_band_top_eV": {"300 K": [-0.16, -0.1, -0.04, 0.06], "600 K": [-0.35, -0.23, -0.11, 0.04], "900 K": [-0.56, -0.38, -0.2, 0.01]}, "conductivity_mass_in_electron_masses": {"300 K": [4.2, 4.2, 4.2, 4.0], "600 K": [4.0, 4.0, 4.0, 4.0], "900 K": [4.2, 4.2, 4.2, 4.2]}, "seebeck_mass_in_electron_masses": {"300 K": [5.1, 5.1, 4.9, 4.0], "600 K": [3.7, 3.7, 3.7, 3.2], "900 K": [3.1, 3.1, 3.0, 2.7]}, "highest_power_factor_over_relaxation_time_1e10_W_per_m_K2_s": {"300 K": 9.5, "600 K": 17, "900 K": 22}, "doping_at_that_power_factor_per_cm3": {"300 K": 5e+20, "600 K": 8e+20, "900 K": 1e+21}, "seebeck_coefficient_at_that_power_factor_microvolt_per_K": {"300 K": 170, "600 K": 175, "900 K": 184}, "gap_of_these_bands_eV": 2.62}, "ground_state": {"method": "r²SCAN", "program": "dft", "energy_above_hull_meV_per_atom": 2, "magnetic_order": "none"}, "notes_on_the_results": {"notes": ["The bands are r²SCAN's, corrected by a fit to HSE06's own levels at 50 k-points. Near the edges the fit misses a point that is left out of it by about 6 meV, on average.", "The bands have a gap of 2.62 eV, against a gap of 1.30 eV in r²SCAN with spin–orbit coupling.", "Within 0.3 eV of their top, the valence bands have maxima at the zone-boundary point k = (1, 0, 0) (one valley). Here k is in the reciprocal axes of the conventional cell. Valleys with a barrier of under 15 meV between them count as one.", "The values without an axis are for grains of all orientations side by side. In so low a symmetry the axes are the conductivity's principal ones, which are found anew at each doping and temperature. It can conduct under 5% as well along the third as it does at best, so the coefficient there is of little use."]}, "run_times": {"this_property": ["r²SCAN+SOC single point with band energies, 5 runs (12 atoms, 64 k-points): from 6 s (bands at 12 k-points) to 19 s (bands at 97 k-points) on 16 vCPUs (AMD EPYC), summing to 60 s.", "Gaussian-process model of a hybrid's correction to the bands, 3 runs: 1 to 2 s each on 4 vCPUs (AMD EPYC), summing to 4 s.", "HSE06+SOC single point with band energies, 2 runs (12 atoms, 30 k-points, light settings): 97 s (bands at 21 k-points) and 1.9 min (bands at 17 k-points) on 16 vCPUs (Intel Xeon).", "BoltzTraP2, band interpolation and Boltzmann transport (12 atoms, 8 bands, 247 irreducible k-points): 4 s on 4 vCPUs (AMD EPYC).", "BoltzTraP2, band interpolation and search for valleys (12 atoms, 8 bands, 247 irreducible k-points): 2 s on 4 vCPUs (AMD EPYC).", "Together these used 73 vCPU-minutes."]}}